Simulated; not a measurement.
{"formula": "RbK2(CO3)2", "space_group": "R-3m", "property": "orbital make-up of the electronic states", "method": {"name": "r²SCAN, with Löwdin's projections of the states", "program": "our DFT code", "known_error": "In our tests on 61 crystals, our DFT code and VASP agreed within 0.05 eV on a centre and 1 point on a share nine times in ten, but another choice of orbitals often changes a share by 10 to 60% of itself, and typically moves a centre by 0.1 eV, or by 0.3 for an early metal's d and 0.7 for a metal's p."}, "notes": ["Our DFT code projects the states on free atoms' orbitals, made orthogonal by Löwdin's method, and our own script averages over energy, so counts and shares are approximate.", "A shell's centre is the mean energy of the middle 80% of its filled states, over all its element's atoms, and its marks are the means around their 10% and 90% points. Its count includes its share of the bonds, so a formally empty shell has one too.", "What a shell has below the lowest energy that is counted, as in the 2s bands of N, O and F, is left out, so its count can be short.", "Energies are from the Fermi level, and states are counted down to −12 eV, or −17 for Rb 4p and K 3p. A shell may have gaps between its marks, so its centre is a mean and needn't be a level. Weight in a distant band can pull a mark far out, and the centre too.", "Densities of states are of both spins, and are converged to about 5%, except beside narrow peaks and in dips. Those at the Fermi level are averaged over about 0.1 eV, so beside a steep edge they take in its tail.", "The empty d shells of Rb and K aren't projected on, though those of Ca, Sr and Ba are. So the other atoms' figures take in part of that weight, and can read up to about a fifth higher than they would beside one of those three.", "The rest of the states lies in shells that aren't named, such as most elements' outer s, or in no orbital, as between the atoms. Most metals' empty p shells aren't projected on, so their neighbours' counts and shares take in part of that weight.", "These states are calculated without spin–orbit coupling, which would split Rb 4p.", "The remaining notes are on the crystal's structure and ground state.", "r²SCAN can give a metal moments that are too large, or that the real one lacks, and can choose the wrong order."], "caution": "The crystal's structure or ground state is in some doubt; see the notes after the results.", "structure": {"cell": {"a": 5.519, "c": 21.688}, "sites": [["Rb", "3a", 0, 0, 0], ["K", "6c", 0, 0, 0.1955], ["C", "6c", 0, 0, 0.4313], ["O", "18h", 0.1339, 0.8661, 0.5687]], "relaxed_in": "r²SCAN", "starting_structure": "a calculated one from the Alexandria database"}, "values": {"filled_shells": {"Rb 4p": {"electrons_per_atom": 6.0, "centre_eV": -9.38, "lower_mark_eV": -9.5, "upper_mark_eV": -8.5}, "K 3p": {"electrons_per_atom": 6.0, "centre_eV": -12.17, "lower_mark_eV": -12.4, "upper_mark_eV": -12.0}, "C 2p": {"electrons_per_atom": 1.3, "centre_eV": -5.94, "lower_mark_eV": -6.4, "upper_mark_eV": -5.3}, "O 2p": {"electrons_per_atom": 4.8, "centre_eV": -3.16, "lower_mark_eV": -6.8, "upper_mark_eV": -1.0}}, "states_at_the_fermi_level_per_eV_per_atom": 0.51, "mean_states_per_eV_per_atom_in_ranges_from_the_fermi_level": {"−1.5 to 0 eV": 0.34, "−0.3 to 0 eV": 0.3, "0 to 0.3 eV": 0.3, "0 to 1.5 eV": 0.061}, "shares_at_the_fermi_level_percent": {"O 2p": 99, "the rest": 1}, "states_at_the_fermi_level_per_eV_per_atom_of_its_element": {"C 2p": 0.001, "O 2p": 0.93}}, "ground_state": {"method": "r²SCAN", "program": "our DFT code", "energy_above_hull_meV_per_atom": 29, "magnetic_order": "ferromagnetic", "kind_of_order_is_decided_in_this_method": false}, "notes_on_the_results": {"notes": ["Within 1.5 eV of the Fermi level the density of states, per eV and atom and averaged over about 0.1 eV, is highest (1.28) at the lower end of that range. Within 1.5 eV of the Fermi level it is lowest (0.000) at the upper end of that range.", "The remaining notes are on the crystal's structure and ground state.", "The crystal's relaxation began in space group C2/m with 11 atoms in the primitive cell, and ended within 0.03 Å of the higher symmetry of space group R-3m.", "The magnetic order is undecided, since a rougher run with opposed spins, which are slight within the atomic spheres, ended near or below parallel spins and wasn't followed up.", "The ground state's Fermi level lies about 0.2 eV above a gap of about 0.4 eV, with 1 electron between them for every 11 atoms, and about 0.3 eV below a gap of about 4.0 eV, with 1 hole between them for every 11 atoms. The crystal's carriers and moments are those of holes in its anions' p bands. A functional without exact exchange spreads such holes too far, and so can a hybrid on the same symmetric structure. A real crystal would probably trap them, on single anions or in bonds between two, and not be a magnetic metal."]}, "run_times": {"this_property": ["Our DFT code, r²SCAN single point with density of states (11 atoms, 8×8×8 k-mesh, 14×14×14 k-mesh for the density of states, spin-polarised): 3.1 min on 16 vCPUs (Intel Xeon)."]}}